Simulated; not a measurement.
{"material": "amorphous Y₀.₆Mg₀.₄O₁.₃ on GaN", "family": "amorphous insulators on GaN and silicon carbide", "design": {"channel": "GaN", "host": "Y", "guest": "Mg", "share": 0.4, "nitrogen": 0}, "what": "one periodic stack of amorphous Y₀.₆Mg₀.₄O₁.₃ and GaN(0001), with two interfaces", "formula": "Ga120Mg20Y30H18N120O74", "method": "Quenched from the melt with the learned potential PET-MAD, and partly relaxed in r²SCAN with the channel's inner planes held. The barriers use this stack's line-up, HSE06 edges for the channel, and dielectric-dependent PBE0 edges for the vibrating glass. The channel is two mirrored halves, whose backs are capped with hydrogen and face each other across a gap.", "check_against_measurements": {"summary": "Barriers for holes were compared with 18 photoemission values from three groups, mostly of simple oxides on GaN. A change of insulator within one group's values was 0.63 eV off, against 1.03 eV for predicting no change, but among the metal oxides alone it was hardly better than predicting no change. Barriers for electrons failed the same check (1.6 eV off, no better than no change), and oxynitrides, the interface's own dipole and the other properties are unchecked.", "properties": {"barrier for holes": {"bar": "missed, with an error in a change of 0.63 eV, where 0.5 was allowed and predicting no change gives 1.03", "least_change_taken_as_resolved": "0.65 eV"}}, "failed": {"barrier for electrons": "an error in a change of 1.63 eV, against a bar of 0.50 and 1.60 for predicting no change"}}, "known_limit": "Against 12 measured cases on GaN and SiC, ten of this method's conduction edges were within about 0.8 eV, as often high as low. MgO's was about 3 eV too low, and that of an oxide of Al and Ti 1.5 eV too high. So a change in the barrier for electrons between insulators was no better than predicting none.", "caveats": ["By our own rule, a cell is partly crystallised if its cations' strongest Bragg peak is over half a perfect crystal's. Glassy ones have 0.15 to 0.4 of it, and some lie between.", "The hybrid's gaps of these glasses can miss those of real films by about 2 eV either way. Silica's is 9.9 eV against a measured 8.9 (Afanas'ev and Stesmans, 2000), and MgO's barriers on GaN are 2.3 eV for holes and 0.1 for electrons, against a measured 1.2 and 2.8 (Supardan and colleagues, 2019)."], "quench_ps": 13.8, "partly_crystallised": false, "strongest_bragg_peak_of_the_cations": 0.22, "barriers_ev": {"electrons": 1.635, "holes": 0.791}, "r2scan_gap_at_one_k_point_ev": 2.097, "largest_force_left_ev_angstrom": 0.105, "structure_from_learned_potential": {"lattice_angstrom": [[9.567, 5.524, 0.0], [-9.567, 5.524, 0.0], [0.0, 0.0, 47.314]], "sites_fractional": [["Ga", 0.0103, 0.5088, 0.5953], ["Ga", 0.1679, 0.8352, 0.5928], ["Ga", 0.0092, 0.0084, 0.5932], ["Ga", 0.1692, 0.3345, 0.5853], ["Ga", 0.3359, 0.668, 0.5942], ["Ga", 0.3399, 0.1693, 0.5951], ["Ga", 0.5053, 0.5021, 0.595], ["Ga", 0.6691, 0.8366, 0.5938], ["Ga", 0.5019, 0.003, 0.5843], ["Ga", 0.6748, 0.3399, 0.5949], ["Ga", 0.8404, 0.6748, 0.5929], ["Ga", 0.8313, 0.1626, 0.5951], ["N", 0.173, 0.6697, 0.5793], ["N", 0.3348, 0.0031, 0.5789], ["N", 0.1767, 0.1717, 0.5785], ["N", 0.3384, 0.502, 0.5795], ["N", 0.5018, 0.8346, 0.5792], ["N", 0.5059, 0.3362, 0.5807], ["N", 0.6683, 0.6691, 0.58], ["N", 0.8364, 0.0023, 0.5797], ["N", 0.67, 0.1714, 0.5791], ["N", 0.8422, 0.506, 0.5802], ["N", 0.0047, 0.8403, 0.5787], ["N", 0.9995, 0.3338, 0.5809], ["Ga", 0.1671, 0.6667, 0.5384], ["Ga", 0.3311, 0.0003, 0.5372], ["Ga", 0.1677, 0.1651, 0.5372], ["Ga", 0.3363, 0.502, 0.5376], ["Ga", 0.5004, 0.8314, 0.5373], ["Ga", 0.5009, 0.3338, 0.5392], ["Ga", 0.6671, 0.6667, 0.5387], ["Ga", 0.8337, 0.0001, 0.5386], ["Ga", 0.6693, 0.1698, 0.5374], ["Ga", 0.8348, 0.5013, 0.5389], ["Ga", 1.0, 0.8338, 0.538], ["Ga", 0.9978, 0.3337, 0.5381], ["N", 0.0, 0.5, 0.5246], ["N", 0.1667, 0.8333, 0.5246], ["N", 0.0, 0.0, 0.5246], ["N", 0.1667, 0.3333, 0.5246], ["N", 0.3333, 0.6667, 0.5246], ["N", 0.3333, 0.1667, 0.5246], ["N", 0.5, 0.5, 0.5246], ["N", 0.6667, 0.8333, 0.5246], ["N", 0.5, 0.0, 0.5246], ["N", 0.6667, 0.3333, 0.5246], ["N", 0.8333, 0.6667, 0.5246], ["N", 0.8333, 0.1667, 0.5246], ["Ga", 0.0, 0.5, 0.4832], ["Ga", 0.1667, 0.8333, 0.4832], ["Ga", 0.0, 0.0, 0.4832], ["Ga", 0.1667, 0.3333, 0.4832], ["Ga", 0.3333, 0.6667, 0.4832], ["Ga", 0.3333, 0.1667, 0.4832], ["Ga", 0.5, 0.5, 0.4832], ["Ga", 0.6667, 0.8333, 0.4832], ["Ga", 0.5, 0.0, 0.4832], ["Ga", 0.6667, 0.3333, 0.4832], ["Ga", 0.8333, 0.6667, 0.4832], ["Ga", 0.8333, 0.1667, 0.4832], ["N", 0.1667, 0.6667, 0.4697], ["N", 0.3333, 1.0, 0.4697], ["N", 0.1667, 0.1667, 0.4697], ["N", 0.3333, 0.5, 0.4697], ["N", 0.5, 0.8333, 0.4697], ["N", 0.5, 0.3333, 0.4697], ["N", 0.6667, 0.6667, 0.4697], ["N", 0.8333, 1.0, 0.4697], ["N", 0.6667, 0.1667, 0.4697], ["N", 0.8333, 0.5, 0.4697], ["N", 0.0, 0.8333, 0.4697], ["N", 1.0, 0.3333, 0.4697], ["Ga", 0.1667, 0.6667, 0.4283], ["Ga", 0.3333, 1.0, 0.4283], ["Ga", 0.1667, 0.1667, 0.4283], ["Ga", 0.3333, 0.5, 0.4283], ["Ga", 0.5, 0.8333, 0.4283], ["Ga", 0.5, 0.3333, 0.4283], ["Ga", 0.6667, 0.6667, 0.4283], ["Ga", 0.8333, 1.0, 0.4283], ["Ga", 0.6667, 0.1667, 0.4283], ["Ga", 0.8333, 0.5, 0.4283], ["Ga", 0.0, 0.8333, 0.4283], ["Ga", 1.0, 0.3333, 0.4283], ["N", 0.0, 0.5, 0.4148], ["N", 0.1667, 0.8333, 0.4148], ["N", 0.0, 0.0, 0.4148], ["N", 0.1667, 0.3333, 0.4148], ["N", 0.3333, 0.6667, 0.4148], ["N", 0.3333, 0.1667, 0.4148], ["N", 0.5, 0.5, 0.4148], ["N", 0.6667, 0.8333, 0.4148], ["N", 0.5, 0.0, 0.4148], ["N", 0.6667, 0.3333, 0.4148], ["N", 0.8333, 0.6667, 0.4148], ["N", 0.8333, 0.1667, 0.4148], ["Ga", 0.0, 0.5, 0.3734], ["Ga", 0.1667, 0.8333, 0.3734], ["Ga", 0.0, 0.0, 0.3734], ["Ga", 0.1667, 0.3333, 0.3734], ["Ga", 0.3333, 0.6667, 0.3734], ["Ga", 0.3333, 0.1667, 0.3734], ["Ga", 0.5, 0.5, 0.3734], ["Ga", 0.6667, 0.8333, 0.3734], ["Ga", 0.5, 0.0, 0.3734], ["Ga", 0.6667, 0.3333, 0.3734], ["Ga", 0.8333, 0.6667, 0.3734], ["Ga", 0.8333, 0.1667, 0.3734], ["N", 0.1667, 0.6667, 0.3599], ["N", 0.3333, 1.0, 0.3599], ["N", 0.1667, 0.1667, 0.3599], ["N", 0.3333, 0.5, 0.3599], ["N", 0.5, 0.8333, 0.3599], ["N", 0.5, 0.3333, 0.3599], ["N", 0.6667, 0.6667, 0.3599], ["N", 0.8333, 1.0, 0.3599], ["N", 0.6667, 0.1667, 0.3599], ["N", 0.8333, 0.5, 0.3599], ["N", 0.0, 0.8333, 0.3599], ["N", 1.0, 0.3333, 0.3599], ["H", 0.3333, 1.0, 0.3384], ["H", 0.1667, 0.1667, 0.3384], ["H", 0.3333, 0.5, 0.3384], ["H", 0.5, 0.8333, 0.3384], ["H", 0.6667, 0.6667, 0.3384], ["H", 0.6667, 0.1667, 0.3384], ["H", 0.8333, 0.5, 0.3384], ["H", 0.0, 0.8333, 0.3384], ["H", 1.0, 0.3333, 0.3384], ["Ga", 0.9954, 0.4923, 0.9966], ["Ga", 0.1649, 0.8296, 0.996], ["Ga", 0.0023, 0.9966, 0.9977], ["Ga", 0.1583, 0.322, 0.9979], ["Ga", 0.3298, 0.6588, 0.9976], ["Ga", 0.3356, 0.1635, 0.9986], ["Ga", 0.4994, 0.498, 0.008], ["Ga", 0.6642, 0.8312, 0.0003], ["Ga", 0.4926, 0.9896, 0.0017], ["Ga", 0.6682, 0.3369, 0.9994], ["Ga", 0.8324, 0.6632, 0.999], ["Ga", 0.8287, 0.1612, 0.0079], ["N", 0.1633, 0.6605, 0.011], ["N", 0.3278, 0.9943, 0.0135], ["N", 0.167, 0.1627, 0.0126], ["N", 0.3268, 0.491, 0.0128], ["N", 0.4949, 0.8235, 0.0143], ["N", 0.4998, 0.3306, 0.0143], ["N", 0.6662, 0.6653, 0.0146], ["N", 0.835, 0.9968, 0.0139], ["N", 0.6622, 0.1646, 0.0136], ["N", 0.8353, 0.4985, 0.0131], ["N", 0.9994, 0.8297, 0.0125], ["N", 0.9972, 0.3297, 0.0135], ["Ga", 0.1662, 0.6669, 0.0531], ["Ga", 0.331, 0.9984, 0.0544], ["Ga", 0.1667, 0.1658, 0.0539], ["Ga", 0.3306, 0.4995, 0.0551], ["Ga", 0.4989, 0.8314, 0.0549], ["Ga", 0.4995, 0.3307, 0.0558], ["Ga", 0.6689, 0.6682, 0.0558], ["Ga", 0.8344, 0.9978, 0.0556], ["Ga", 0.6643, 0.1665, 0.0557], ["Ga", 0.8346, 0.5005, 0.0543], ["Ga", 0.0011, 0.8331, 0.0538], ["Ga", 0.0019, 0.3357, 0.0553], ["N", 0.0, 0.5, 0.0684], ["N", 0.1667, 0.8333, 0.0684], ["N", 0.0, 0.0, 0.0684], ["N", 0.1667, 0.3333, 0.0684], ["N", 0.3333, 0.6667, 0.0684], ["N", 0.3333, 0.1667, 0.0684], ["N", 0.5, 0.5, 0.0684], ["N", 0.6667, 0.8333, 0.0684], ["N", 0.5, 0.0, 0.0684], ["N", 0.6667, 0.3333, 0.0684], ["N", 0.8333, 0.6667, 0.0684], ["N", 0.8333, 0.1667, 0.0684], ["Ga", 0.0, 0.5, 0.1098], ["Ga", 0.1667, 0.8333, 0.1098], ["Ga", 0.0, 0.0, 0.1098], ["Ga", 0.1667, 0.3333, 0.1098], ["Ga", 0.3333, 0.6667, 0.1098], ["Ga", 0.3333, 0.1667, 0.1098], ["Ga", 0.5, 0.5, 0.1098], ["Ga", 0.6667, 0.8333, 0.1098], ["Ga", 0.5, 0.0, 0.1098], ["Ga", 0.6667, 0.3333, 0.1098], ["Ga", 0.8333, 0.6667, 0.1098], ["Ga", 0.8333, 0.1667, 0.1098], ["N", 0.1667, 0.6667, 0.1233], ["N", 0.3333, 1.0, 0.1233], ["N", 0.1667, 0.1667, 0.1233], ["N", 0.3333, 0.5, 0.1233], ["N", 0.5, 0.8333, 0.1233], ["N", 0.5, 0.3333, 0.1233], ["N", 0.6667, 0.6667, 0.1233], ["N", 0.8333, 1.0, 0.1233], ["N", 0.6667, 0.1667, 0.1233], ["N", 0.8333, 0.5, 0.1233], ["N", 0.0, 0.8333, 0.1233], ["N", 1.0, 0.3333, 0.1233], ["Ga", 0.1667, 0.6667, 0.1647], ["Ga", 0.3333, 1.0, 0.1647], ["Ga", 0.1667, 0.1667, 0.1647], ["Ga", 0.3333, 0.5, 0.1647], ["Ga", 0.5, 0.8333, 0.1647], ["Ga", 0.5, 0.3333, 0.1647], ["Ga", 0.6667, 0.6667, 0.1647], ["Ga", 0.8333, 1.0, 0.1647], ["Ga", 0.6667, 0.1667, 0.1647], ["Ga", 0.8333, 0.5, 0.1647], ["Ga", 0.0, 0.8333, 0.1647], ["Ga", 1.0, 0.3333, 0.1647], ["N", 0.0, 0.5, 0.1782], ["N", 0.1667, 0.8333, 0.1782], ["N", 0.0, 0.0, 0.1782], ["N", 0.1667, 0.3333, 0.1782], ["N", 0.3333, 0.6667, 0.1782], ["N", 0.3333, 0.1667, 0.1782], ["N", 0.5, 0.5, 0.1782], ["N", 0.6667, 0.8333, 0.1782], ["N", 0.5, 0.0, 0.1782], ["N", 0.6667, 0.3333, 0.1782], ["N", 0.8333, 0.6667, 0.1782], ["N", 0.8333, 0.1667, 0.1782], ["Ga", 0.0, 0.5, 0.2196], ["Ga", 0.1667, 0.8333, 0.2196], ["Ga", 0.0, 0.0, 0.2196], ["Ga", 0.1667, 0.3333, 0.2196], ["Ga", 0.3333, 0.6667, 0.2196], ["Ga", 0.3333, 0.1667, 0.2196], ["Ga", 0.5, 0.5, 0.2196], ["Ga", 0.6667, 0.8333, 0.2196], ["Ga", 0.5, 0.0, 0.2196], ["Ga", 0.6667, 0.3333, 0.2196], ["Ga", 0.8333, 0.6667, 0.2196], ["Ga", 0.8333, 0.1667, 0.2196], ["N", 0.1667, 0.6667, 0.2331], ["N", 0.3333, 1.0, 0.2331], ["N", 0.1667, 0.1667, 0.2331], ["N", 0.3333, 0.5, 0.2331], ["N", 0.5, 0.8333, 0.2331], ["N", 0.5, 0.3333, 0.2331], ["N", 0.6667, 0.6667, 0.2331], ["N", 0.8333, 1.0, 0.2331], ["N", 0.6667, 0.1667, 0.2331], ["N", 0.8333, 0.5, 0.2331], ["N", 0.0, 0.8333, 0.2331], ["N", 1.0, 0.3333, 0.2331], ["H", 0.3333, 1.0, 0.2547], ["H", 0.1667, 0.1667, 0.2547], ["H", 0.3333, 0.5, 0.2547], ["H", 0.5, 0.8333, 0.2547], ["H", 0.6667, 0.6667, 0.2547], ["H", 0.6667, 0.1667, 0.2547], ["H", 0.8333, 0.5, 0.2547], ["H", 0.0, 0.8333, 0.2547], ["H", 1.0, 0.3333, 0.2547], ["Mg", 0.7545, 0.6109, 0.8257], ["Y", 0.5128, 0.2199, 0.8255], ["O", 0.2651, 0.3819, 0.8431], ["O", 0.5517, 0.8852, 0.7417], ["Mg", 0.2411, 0.218, 0.8186], ["Mg", 0.7812, 0.0113, 0.9044], ["O", 0.3564, 0.1832, 0.7896], ["O", 0.7532, 0.0212, 0.8613], ["O", 0.6595, 0.8432, 0.6325], ["O", 0.0446, 0.3706, 0.6915], ["Y", 0.1888, 0.0295, 0.9333], ["O", 0.7826, 0.9897, 0.6843], ["O", 0.4917, 0.973, 0.964], ["O", 0.1479, 0.5832, 0.8167], ["Y", 0.1223, 0.185, 0.875], ["Y", 0.3063, 0.4446, 0.9319], ["Y", 0.5549, 0.4058, 0.7664], ["O", 0.7327, 0.9693, 0.7994], ["O", 0.1911, 0.5182, 0.9065], ["Y", 0.8731, 0.3472, 0.6593], ["O", 0.647, 0.6153, 0.7434], ["O", 0.3853, 0.3757, 0.7394], ["O", 0.7952, 0.1551, 0.6327], ["O", 0.0377, 0.0882, 0.821], ["Mg", 0.5032, 0.822, 0.9473], ["Y", 0.2284, 0.5932, 0.668], ["O", 0.1672, 0.8339, 0.6304], ["Y", 0.2483, 0.127, 0.7391], ["Y", 0.8908, 0.1639, 0.7146], ["Y", 0.9248, 0.3917, 0.8063], ["Mg", 0.5275, 0.5188, 0.7103], ["O", 0.9842, 0.4632, 0.9578], ["O", 0.0866, 0.2068, 0.741], ["Mg", 0.3097, 0.9777, 0.7878], ["Y", 0.358, 0.8402, 0.7179], ["Mg", 0.8228, 0.8296, 0.9461], ["O", 0.3573, 0.6537, 0.6316], ["Mg", 0.9298, 0.7809, 0.8887], ["O", 0.9981, 0.8496, 0.6814], ["O", 0.359, 0.1668, 0.9607], ["O", 0.529, 0.5444, 0.9175], ["O", 0.5096, 0.5017, 0.6343], ["O", 0.8848, 0.5585, 0.8083], ["Y", 0.2203, 0.4229, 0.7262], ["Y", 0.2333, 0.9756, 0.6661], ["O", 0.6611, 0.3463, 0.9613], ["O", 0.8526, 0.6962, 0.6317], ["O", 0.7063, 0.3596, 0.6329], ["O", 0.0431, 0.5229, 0.6342], ["Mg", 0.4155, 0.2103, 0.8883], ["O", 0.5612, 0.1042, 0.8578], ["O", 0.6198, 0.3116, 0.8984], ["O", 0.3703, 0.0341, 0.9079], ["O", 0.5401, 0.8665, 0.9073], ["O", 0.0315, 0.0468, 0.6305], ["Mg", 0.4604, 0.544, 0.8283], ["Mg", 0.1531, 0.9323, 0.8518], ["O", 0.1759, 0.7456, 0.6839], ["Mg", 0.521, 0.6757, 0.6549], ["O", 0.7552, 0.1651, 0.9242], ["O", 0.1596, 0.8558, 0.8121], ["O", 0.3548, 0.4947, 0.6867], ["Mg", 0.0144, 0.6952, 0.6547], ["Y", 0.3498, 0.3115, 0.6638], ["Y", 0.9898, 0.7564, 0.7815], ["O", 0.2789, 0.2531, 0.9073], ["Y", 0.9395, 0.0523, 0.7736], ["Mg", 0.0321, 0.5961, 0.7123], ["O", 0.8107, 0.7745, 0.7952], ["Y", 0.7059, 0.5019, 0.9281], ["O", 0.9997, 0.9865, 0.959], ["Mg", 0.5664, 0.2174, 0.7036], ["Mg", 0.0507, 0.6777, 0.8359], ["O", 0.8041, 0.6592, 0.9614], ["Mg", 0.9648, 0.2865, 0.9369], ["Y", 0.627, 0.7711, 0.7723], ["O", 0.885, 0.5366, 0.6808], ["O", 0.1588, 0.8255, 0.9566], ["Y", 0.0985, 0.6383, 0.9299], ["O", 0.6458, 0.6782, 0.8468], ["O", 0.4614, 0.9544, 0.804], ["O", 0.9328, 0.7685, 0.8476], ["O", 0.7924, 0.8331, 0.9045], ["O", 0.2113, 0.6107, 0.726], ["O", 0.4418, 0.0281, 0.6849], ["O", 0.5393, 0.3704, 0.6879], ["Y", 0.7002, 0.5201, 0.6589], ["O", 0.3408, 0.6427, 0.9589], ["O", 0.8503, 0.1998, 0.7591], ["Y", 0.8311, 0.9017, 0.8355], ["O", 0.3409, 0.1589, 0.6334], ["O", 0.729, 0.1994, 0.6916], ["O", 0.0831, 0.9774, 0.888], ["O", 0.482, 0.7932, 0.6831], ["O", 0.9517, 0.6537, 0.7413], ["O", 0.5862, 0.2507, 0.7451], ["Y", 0.4083, 0.9001, 0.8779], ["Y", 0.5519, 0.1496, 0.938], ["O", 0.6731, 0.8433, 0.9624], ["O", 0.6755, 0.6877, 0.686], ["Y", 0.1851, 0.5229, 0.8596], ["O", 0.2427, 0.1437, 0.6934], ["O", 0.4044, 0.7058, 0.8542], ["O", 0.3274, 0.9741, 0.7471], ["O", 0.6988, 0.2242, 0.807], ["O", 0.3126, 0.1435, 0.8503], ["O", 0.1834, 0.7677, 0.8685], ["Y", 0.5741, 0.7076, 0.8872], ["Mg", 0.6433, 0.0345, 0.8277], ["O", 0.4431, 0.6374, 0.7949], ["Y", 0.7743, 0.241, 0.8796], ["Y", 0.8649, 0.8946, 0.6543], ["Y", 0.875, 0.7741, 0.7204], ["O", 0.971, 0.2043, 0.8988], ["O", 0.5682, 0.4385, 0.8143], ["Y", 0.6228, 0.0913, 0.7664], ["Y", 0.6173, 0.0074, 0.6625], ["Mg", 0.6445, 0.8391, 0.7093], ["O", 0.0533, 0.9476, 0.7563], ["Mg", 0.351, 0.7332, 0.8121], ["O", 0.8078, 0.9207, 0.7374], ["O", 0.9441, 0.3874, 0.8515], ["O", 0.915, 0.6185, 0.9083], ["O", 0.132, 0.3099, 0.9597]]}, "structure_after_r2scan": {"lattice_angstrom": [[9.567, 5.524, 0.0], [-9.567, 5.524, 0.0], [0.0, 0.0, 47.314]], "sites_fractional": [["Ga", 0.0097, 0.5092, 0.5957], ["Ga", 0.1673, 0.8352, 0.5933], ["Ga", 0.008, 0.0075, 0.5938], ["Ga", 0.1683, 0.334, 0.5859], ["Ga", 0.3349, 0.6671, 0.5944], ["Ga", 0.3392, 0.1692, 0.5954], ["Ga", 0.5047, 0.5017, 0.5953], ["Ga", 0.668, 0.836, 0.5942], ["Ga", 0.5015, 0.0029, 0.5847], ["Ga", 0.6744, 0.3402, 0.5952], ["Ga", 0.8395, 0.6747, 0.5934], ["Ga", 0.8298, 0.1621, 0.5955], ["N", 0.1724, 0.6699, 0.5795], ["N", 0.3342, 0.0031, 0.5791], ["N", 0.1753, 0.1709, 0.5787], ["N", 0.3378, 0.5014, 0.5796], ["N", 0.501, 0.8342, 0.5793], ["N", 0.5053, 0.3359, 0.5808], ["N", 0.6678, 0.6689, 0.5802], ["N", 0.8355, 0.0019, 0.5799], ["N", 0.6695, 0.1717, 0.5793], ["N", 0.8419, 0.5065, 0.5804], ["N", 0.0041, 0.8398, 0.5789], ["N", 0.9987, 0.3339, 0.5811], ["Ga", 0.167, 0.6668, 0.5387], ["Ga", 0.3309, 0.0003, 0.5376], ["Ga", 0.1676, 0.1652, 0.5376], ["Ga", 0.3362, 0.5018, 0.5379], ["Ga", 0.5003, 0.8314, 0.5376], ["Ga", 0.5009, 0.3339, 0.5394], ["Ga", 0.6671, 0.6668, 0.539], ["Ga", 0.8336, 0.0001, 0.5389], ["Ga", 0.6692, 0.1701, 0.5377], ["Ga", 0.8348, 0.5015, 0.5392], ["Ga", 0.9998, 0.8338, 0.5384], ["Ga", 0.9977, 0.3337, 0.5384], ["N", 0.0, 0.5, 0.5246], ["N", 0.1667, 0.8333, 0.5246], ["N", 0.0, 0.0, 0.5246], ["N", 0.1667, 0.3333, 0.5246], ["N", 0.3333, 0.6667, 0.5246], ["N", 0.3333, 0.1667, 0.5246], ["N", 0.5, 0.5, 0.5246], ["N", 0.6667, 0.8333, 0.5246], ["N", 0.5, 0.0, 0.5246], ["N", 0.6667, 0.3333, 0.5246], ["N", 0.8333, 0.6667, 0.5246], ["N", 0.8333, 0.1667, 0.5246], ["Ga", 0.0, 0.5, 0.4832], ["Ga", 0.1667, 0.8333, 0.4832], ["Ga", 0.0, 0.0, 0.4832], ["Ga", 0.1667, 0.3333, 0.4832], ["Ga", 0.3333, 0.6667, 0.4832], ["Ga", 0.3333, 0.1667, 0.4832], ["Ga", 0.5, 0.5, 0.4832], ["Ga", 0.6667, 0.8333, 0.4832], ["Ga", 0.5, 0.0, 0.4832], ["Ga", 0.6667, 0.3333, 0.4832], ["Ga", 0.8333, 0.6667, 0.4832], ["Ga", 0.8333, 0.1667, 0.4832], ["N", 0.1667, 0.6667, 0.4697], ["N", 0.3333, 1.0, 0.4697], ["N", 0.1667, 0.1667, 0.4697], ["N", 0.3333, 0.5, 0.4697], ["N", 0.5, 0.8333, 0.4697], ["N", 0.5, 0.3333, 0.4697], ["N", 0.6667, 0.6667, 0.4697], ["N", 0.8333, 1.0, 0.4697], ["N", 0.6667, 0.1667, 0.4697], ["N", 0.8333, 0.5, 0.4697], ["N", 0.0, 0.8333, 0.4697], ["N", 1.0, 0.3333, 0.4697], ["Ga", 0.1667, 0.6667, 0.4283], ["Ga", 0.3333, 1.0, 0.4283], ["Ga", 0.1667, 0.1667, 0.4283], ["Ga", 0.3333, 0.5, 0.4283], ["Ga", 0.5, 0.8333, 0.4283], ["Ga", 0.5, 0.3333, 0.4283], ["Ga", 0.6667, 0.6667, 0.4283], ["Ga", 0.8333, 1.0, 0.4283], ["Ga", 0.6667, 0.1667, 0.4283], ["Ga", 0.8333, 0.5, 0.4283], ["Ga", 0.0, 0.8333, 0.4283], ["Ga", 1.0, 0.3333, 0.4283], ["N", 0.0, 0.5, 0.4148], ["N", 0.1667, 0.8333, 0.4148], ["N", 0.0, 0.0, 0.4148], ["N", 0.1667, 0.3333, 0.4148], ["N", 0.3333, 0.6667, 0.4148], ["N", 0.3333, 0.1667, 0.4148], ["N", 0.5, 0.5, 0.4148], ["N", 0.6667, 0.8333, 0.4148], ["N", 0.5, 0.0, 0.4148], ["N", 0.6667, 0.3333, 0.4148], ["N", 0.8333, 0.6667, 0.4148], ["N", 0.8333, 0.1667, 0.4148], ["Ga", 0.0, 0.5, 0.3734], ["Ga", 0.1667, 0.8333, 0.3734], ["Ga", 0.0, 0.0, 0.3734], ["Ga", 0.1667, 0.3333, 0.3734], ["Ga", 0.3333, 0.6667, 0.3734], ["Ga", 0.3333, 0.1667, 0.3734], ["Ga", 0.5, 0.5, 0.3734], ["Ga", 0.6667, 0.8333, 0.3734], ["Ga", 0.5, 0.0, 0.3734], ["Ga", 0.6667, 0.3333, 0.3734], ["Ga", 0.8333, 0.6667, 0.3734], ["Ga", 0.8333, 0.1667, 0.3734], ["N", 0.1667, 0.6667, 0.3599], ["N", 0.3333, 1.0, 0.3599], ["N", 0.1667, 0.1667, 0.3599], ["N", 0.3333, 0.5, 0.3599], ["N", 0.5, 0.8333, 0.3599], ["N", 0.5, 0.3333, 0.3599], ["N", 0.6667, 0.6667, 0.3599], ["N", 0.8333, 1.0, 0.3599], ["N", 0.6667, 0.1667, 0.3599], ["N", 0.8333, 0.5, 0.3599], ["N", 0.0, 0.8333, 0.3599], ["N", 1.0, 0.3333, 0.3599], ["H", 0.3333, 1.0, 0.3384], ["H", 0.1667, 0.1667, 0.3384], ["H", 0.3333, 0.5, 0.3384], ["H", 0.5, 0.8333, 0.3384], ["H", 0.6667, 0.6667, 0.3384], ["H", 0.6667, 0.1667, 0.3384], ["H", 0.8333, 0.5, 0.3384], ["H", 0.0, 0.8333, 0.3384], ["H", 1.0, 0.3333, 0.3384], ["Ga", 0.9952, 0.4961, 0.9959], ["Ga", 0.1635, 0.8308, 0.9953], ["Ga", 0.0005, 0.9972, 0.9979], ["Ga", 0.1568, 0.3231, 0.9982], ["Ga", 0.3295, 0.6603, 0.9979], ["Ga", 0.3332, 0.1642, 0.999], ["Ga", 0.4988, 0.4993, 0.0077], ["Ga", 0.663, 0.8336, 0.0004], ["Ga", 0.4916, 0.9921, 0.0017], ["Ga", 0.6668, 0.3386, 0.9989], ["Ga", 0.8299, 0.6646, 0.9989], ["Ga", 0.8288, 0.1633, 0.0068], ["N", 0.1631, 0.6628, 0.0109], ["N", 0.3259, 0.995, 0.0136], ["N", 0.165, 0.1634, 0.0129], ["N", 0.3261, 0.492, 0.013], ["N", 0.4943, 0.8261, 0.0144], ["N", 0.4988, 0.3317, 0.0143], ["N", 0.6646, 0.6676, 0.0147], ["N", 0.8343, 0.9988, 0.0139], ["N", 0.6622, 0.1666, 0.0132], ["N", 0.8341, 0.5001, 0.0128], ["N", 0.9983, 0.8302, 0.0125], ["N", 0.9962, 0.3325, 0.0133], ["Ga", 0.1658, 0.6672, 0.0529], ["Ga", 0.3305, 0.9982, 0.0543], ["Ga", 0.1663, 0.1659, 0.0539], ["Ga", 0.3305, 0.4994, 0.055], ["Ga", 0.4988, 0.8317, 0.0549], ["Ga", 0.4995, 0.331, 0.0555], ["Ga", 0.6687, 0.6685, 0.0557], ["Ga", 0.8345, 0.9985, 0.0553], ["Ga", 0.6646, 0.1669, 0.0552], ["Ga", 0.8345, 0.5007, 0.0539], ["Ga", 0.001, 0.8331, 0.0536], ["Ga", 0.0013, 0.3358, 0.0549], ["N", 0.0, 0.5, 0.0684], ["N", 0.1667, 0.8333, 0.0684], ["N", 0.0, 0.0, 0.0684], ["N", 0.1667, 0.3333, 0.0684], ["N", 0.3333, 0.6667, 0.0684], ["N", 0.3333, 0.1667, 0.0684], ["N", 0.5, 0.5, 0.0684], ["N", 0.6667, 0.8333, 0.0684], ["N", 0.5, 0.0, 0.0684], ["N", 0.6667, 0.3333, 0.0684], ["N", 0.8333, 0.6667, 0.0684], ["N", 0.8333, 0.1667, 0.0684], ["Ga", 0.0, 0.5, 0.1098], ["Ga", 0.1667, 0.8333, 0.1098], ["Ga", 0.0, 0.0, 0.1098], ["Ga", 0.1667, 0.3333, 0.1098], ["Ga", 0.3333, 0.6667, 0.1098], ["Ga", 0.3333, 0.1667, 0.1098], ["Ga", 0.5, 0.5, 0.1098], ["Ga", 0.6667, 0.8333, 0.1098], ["Ga", 0.5, 0.0, 0.1098], ["Ga", 0.6667, 0.3333, 0.1098], ["Ga", 0.8333, 0.6667, 0.1098], ["Ga", 0.8333, 0.1667, 0.1098], ["N", 0.1667, 0.6667, 0.1233], ["N", 0.3333, 1.0, 0.1233], ["N", 0.1667, 0.1667, 0.1233], ["N", 0.3333, 0.5, 0.1233], ["N", 0.5, 0.8333, 0.1233], ["N", 0.5, 0.3333, 0.1233], ["N", 0.6667, 0.6667, 0.1233], ["N", 0.8333, 1.0, 0.1233], ["N", 0.6667, 0.1667, 0.1233], ["N", 0.8333, 0.5, 0.1233], ["N", 0.0, 0.8333, 0.1233], ["N", 1.0, 0.3333, 0.1233], ["Ga", 0.1667, 0.6667, 0.1647], ["Ga", 0.3333, 1.0, 0.1647], ["Ga", 0.1667, 0.1667, 0.1647], ["Ga", 0.3333, 0.5, 0.1647], ["Ga", 0.5, 0.8333, 0.1647], ["Ga", 0.5, 0.3333, 0.1647], ["Ga", 0.6667, 0.6667, 0.1647], ["Ga", 0.8333, 1.0, 0.1647], ["Ga", 0.6667, 0.1667, 0.1647], ["Ga", 0.8333, 0.5, 0.1647], ["Ga", 0.0, 0.8333, 0.1647], ["Ga", 1.0, 0.3333, 0.1647], ["N", 0.0, 0.5, 0.1782], ["N", 0.1667, 0.8333, 0.1782], ["N", 0.0, 0.0, 0.1782], ["N", 0.1667, 0.3333, 0.1782], ["N", 0.3333, 0.6667, 0.1782], ["N", 0.3333, 0.1667, 0.1782], ["N", 0.5, 0.5, 0.1782], ["N", 0.6667, 0.8333, 0.1782], ["N", 0.5, 0.0, 0.1782], ["N", 0.6667, 0.3333, 0.1782], ["N", 0.8333, 0.6667, 0.1782], ["N", 0.8333, 0.1667, 0.1782], ["Ga", 0.0, 0.5, 0.2196], ["Ga", 0.1667, 0.8333, 0.2196], ["Ga", 0.0, 0.0, 0.2196], ["Ga", 0.1667, 0.3333, 0.2196], ["Ga", 0.3333, 0.6667, 0.2196], ["Ga", 0.3333, 0.1667, 0.2196], ["Ga", 0.5, 0.5, 0.2196], ["Ga", 0.6667, 0.8333, 0.2196], ["Ga", 0.5, 0.0, 0.2196], ["Ga", 0.6667, 0.3333, 0.2196], ["Ga", 0.8333, 0.6667, 0.2196], ["Ga", 0.8333, 0.1667, 0.2196], ["N", 0.1667, 0.6667, 0.2331], ["N", 0.3333, 1.0, 0.2331], ["N", 0.1667, 0.1667, 0.2331], ["N", 0.3333, 0.5, 0.2331], ["N", 0.5, 0.8333, 0.2331], ["N", 0.5, 0.3333, 0.2331], ["N", 0.6667, 0.6667, 0.2331], ["N", 0.8333, 1.0, 0.2331], ["N", 0.6667, 0.1667, 0.2331], ["N", 0.8333, 0.5, 0.2331], ["N", 0.0, 0.8333, 0.2331], ["N", 1.0, 0.3333, 0.2331], ["H", 0.3333, 1.0, 0.2547], ["H", 0.1667, 0.1667, 0.2547], ["H", 0.3333, 0.5, 0.2547], ["H", 0.5, 0.8333, 0.2547], ["H", 0.6667, 0.6667, 0.2547], ["H", 0.6667, 0.1667, 0.2547], ["H", 0.8333, 0.5, 0.2547], ["H", 0.0, 0.8333, 0.2547], ["H", 1.0, 0.3333, 0.2547], ["Mg", 0.7459, 0.6178, 0.8257], ["Y", 0.508, 0.2275, 0.8256], ["O", 0.2591, 0.3923, 0.8433], ["O", 0.5476, 0.8892, 0.7418], ["Mg", 0.2432, 0.2355, 0.8186], ["Mg", 0.7817, 0.0223, 0.9052], ["O", 0.3506, 0.1882, 0.7896], ["O", 0.7383, 0.0207, 0.862], ["O", 0.6555, 0.8417, 0.6327], ["O", 0.0419, 0.3663, 0.6911], ["Y", 0.1833, 0.0378, 0.9328], ["O", 0.7771, 0.9891, 0.6847], ["O", 0.4871, 0.9773, 0.9641], ["O", 0.1393, 0.5924, 0.8183], ["Y", 0.1229, 0.2017, 0.8757], ["Y", 0.3055, 0.4507, 0.9329], ["Y", 0.5483, 0.4082, 0.7666], ["O", 0.7278, 0.9753, 0.8], ["O", 0.1635, 0.4927, 0.9085], ["Y", 0.872, 0.3468, 0.6597], ["O", 0.6407, 0.6191, 0.7438], ["O", 0.3801, 0.3771, 0.7393], ["O", 0.7904, 0.1539, 0.6329], ["O", 0.0428, 0.0834, 0.8243], ["Mg", 0.4996, 0.827, 0.9475], ["Y", 0.2276, 0.5978, 0.6686], ["O", 0.1667, 0.8351, 0.6309], ["Y", 0.2437, 0.1294, 0.7397], ["Y", 0.8854, 0.1633, 0.7151], ["Y", 0.9207, 0.4017, 0.8082], ["Mg", 0.5234, 0.5207, 0.7104], ["O", 0.9855, 0.4748, 0.9571], ["O", 0.0822, 0.2079, 0.7418], ["Mg", 0.3055, 0.9822, 0.7881], ["Y", 0.3538, 0.8433, 0.7184], ["Mg", 0.8169, 0.8322, 0.946], ["O", 0.3524, 0.6492, 0.6317], ["Mg", 0.9253, 0.7952, 0.8887], ["O", 0.9927, 0.8499, 0.6824], ["O", 0.3527, 0.168, 0.9611], ["O", 0.525, 0.5543, 0.9166], ["O", 0.509, 0.5012, 0.6344], ["O", 0.879, 0.5665, 0.8107], ["Y", 0.2141, 0.4206, 0.7253], ["Y", 0.2275, 0.9769, 0.667], ["O", 0.6533, 0.3486, 0.961], ["O", 0.8507, 0.697, 0.632], ["O", 0.7047, 0.3612, 0.6331], ["O", 0.0405, 0.5235, 0.6345], ["Mg", 0.4086, 0.2138, 0.8878], ["O", 0.5455, 0.1041, 0.8579], ["O", 0.6121, 0.3165, 0.898], ["O", 0.3609, 0.0377, 0.9079], ["O", 0.5195, 0.8669, 0.9075], ["O", 0.0273, 0.044, 0.631], ["Mg", 0.4522, 0.5533, 0.8288], ["Mg", 0.1259, 0.9677, 0.8453], ["O", 0.1725, 0.7496, 0.6844], ["Mg", 0.5166, 0.6739, 0.6552], ["O", 0.7479, 0.1727, 0.9235], ["O", 0.1604, 0.8644, 0.8145], ["O", 0.3534, 0.497, 0.6862], ["Mg", 0.0122, 0.6954, 0.6549], ["Y", 0.3495, 0.3134, 0.6641], ["Y", 0.9874, 0.7601, 0.783], ["O", 0.2774, 0.2596, 0.9083], ["Y", 0.9334, 0.0525, 0.7738], ["Mg", 0.0288, 0.6023, 0.713], ["O", 0.8076, 0.7821, 0.7953], ["Y", 0.6956, 0.5053, 0.9276], ["O", 0.9954, 0.9855, 0.9593], ["Mg", 0.5638, 0.2193, 0.7043], ["Mg", 0.0476, 0.6905, 0.8395], ["O", 0.7894, 0.6593, 0.9619], ["Mg", 0.9785, 0.3098, 0.9345], ["Y", 0.621, 0.7745, 0.7726], ["O", 0.8838, 0.5364, 0.6813], ["O", 0.1533, 0.8263, 0.9561], ["Y", 0.0896, 0.6476, 0.9265], ["O", 0.6396, 0.6868, 0.8469], ["O", 0.4566, 0.9578, 0.8036], ["O", 0.9288, 0.7813, 0.8478], ["O", 0.7857, 0.8423, 0.9048], ["O", 0.2079, 0.6106, 0.7255], ["O", 0.4375, 0.03, 0.6856], ["O", 0.5381, 0.3727, 0.6884], ["Y", 0.6992, 0.5212, 0.6595], ["O", 0.3478, 0.6443, 0.9598], ["O", 0.8452, 0.1984, 0.7591], ["Y", 0.8186, 0.9072, 0.8361], ["O", 0.3378, 0.1596, 0.6336], ["O", 0.7259, 0.201, 0.692], ["O", 0.0809, 0.9897, 0.8868], ["O", 0.4761, 0.7935, 0.6833], ["O", 0.9478, 0.6562, 0.7427], ["O", 0.5773, 0.2497, 0.7459], ["Y", 0.3886, 0.8988, 0.8782], ["Y", 0.5441, 0.1519, 0.9376], ["O", 0.6726, 0.8548, 0.9626], ["O", 0.6725, 0.6887, 0.6861], ["Y", 0.1746, 0.5303, 0.8616], ["O", 0.2391, 0.1473, 0.6937], ["O", 0.3966, 0.7119, 0.8542], ["O", 0.3121, 0.9691, 0.7475], ["O", 0.6956, 0.2304, 0.8081], ["O", 0.311, 0.1606, 0.85], ["O", 0.1617, 0.7261, 0.8764], ["Y", 0.569, 0.7198, 0.8871], ["Mg", 0.6316, 0.0363, 0.8282], ["O", 0.4359, 0.6439, 0.7951], ["Y", 0.7599, 0.2404, 0.8793], ["Y", 0.8594, 0.8936, 0.6551], ["Y", 0.8713, 0.7775, 0.7218], ["O", 0.9629, 0.2007, 0.8994], ["O", 0.5597, 0.4455, 0.8142], ["Y", 0.6214, 0.0949, 0.7673], ["Y", 0.6124, 0.0086, 0.6632], ["Mg", 0.6385, 0.8382, 0.7095], ["O", 0.0474, 0.9488, 0.7574], ["Mg", 0.3432, 0.7369, 0.8124], ["O", 0.803, 0.9235, 0.7381], ["O", 0.937, 0.3857, 0.8527], ["O", 0.9018, 0.6312, 0.9088], ["O", 0.131, 0.3131, 0.9602]]}, "definitions": "The barrier for holes is the channel's valence edge less the insulator's, and that for electrons is the insulator's conduction edge less the channel's. By our own rule, the glass's valence edge passes over one filled level for every 20 anions, which in oxides usually puts it 0.2 to 0.7 eV under the highest, and with nitrogen can put it further. Its conduction edge passes over up to as many empty levels that are spread over fewer than ten atoms.", "run_times": ["r²SCAN and HSE06 on the channel's crystal (4 atoms): 11 s on 16 vCPUs (Intel Xeon).", "melt, quench and vibrations of the glass with PET-MAD, 6 runs (108 atoms): 1,832 to 1,926 s each on 4 vCPUs (AMD EPYC).", "r²SCAN relaxation of the glass in the DFT code, 6 runs (108 atoms): 109 to 269 s each on 16 vCPUs (AMD EPYC, Intel Xeon).", "levels of the glass in the DFT code, once with HSE06 and twice with dielectric-dependent PBE0, 6 runs (108 atoms): 342 to 834 s each on 16 vCPUs (AMD EPYC, Intel Xeon).", "melt and quench of the insulator on the channel with PET-MAD, 10 runs (292 atoms): 548 to 1,705 s each on 16 vCPUs (AMD EPYC, Intel Xeon).", "r²SCAN relaxation of the stack in the DFT code, 10 runs (382 atoms): 461 to 1,445 s each on 16 vCPUs (Intel Xeon)."]}